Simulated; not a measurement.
{"formula": "Ba2Mg12Si7", "space_group": "P-6", "property": "relaxed structure and formation energy", "method": {"name": "r²SCAN", "program": "dft", "known_error": "On alloys and other crystals with few anions or none in our tests, it missed measured formation enthalpies by 0.05 eV per atom and volumes by 1.5% on average. Its competing phases and elements may have used any of our builds. Put on one zero, their energies agreed within 0.13 meV per atom in nine of ten, but about one magnetic run in fifty ended in another state."}, "notes": ["A learned potential took the relaxation's first steps, and DFT finished it. No distortion of lower symmetry was looked for, except any that an order of spins or orbitals brings, so the crystal may be unstable against one.", "The hull is built from a list of measured and predicted phases of these elements, in the same method. Most of those were relaxed by a learned potential and then loosely by DFT, which in a few left the potential's cell as it was.", "A label such as Ba1 counts that element's sites, in the structure's order.", "The formation energy is relative to bcc Ba, hcp Mg and diamond Si."], "caution": "Some of these results are doubtful; see the notes after them.", "structure": {"cell": {"a": 11.01, "c": 4.378}, "sites": [["Ba", "1a", 0, 0, 0], ["Ba", "1d", "1/3", "2/3", 0.5], ["Mg", "3j", 0.0935, 0.3891, 0], ["Mg", "3j", 0.3913, 0.2141, 0], ["Mg", "3k", 0.0506, 0.7616, 0.5], ["Mg", "3k", 0.5436, 0.1187, 0.5], ["Si", "1e", "2/3", "1/3", 0], ["Si", "3j", 0.0771, 0.6318, 0], ["Si", "3k", 0.2615, 0.0414, 0.5]], "relaxed_in": "r²SCAN", "before_relaxation": {"source": "a guess, made by putting other elements into another crystal's structure, and relaxing or resizing it with learned potentials", "space_group": "P-6", "cell": {"a": 11.015, "c": 4.357}, "sites": [["Ba", "1a", 0, 0, 0], ["Ba", "1d", "1/3", "2/3", 0.5], ["Mg", "3j", 0.0941, 0.3892, 0], ["Mg", "3j", 0.3914, 0.214, 0], ["Mg", "3k", 0.0514, 0.7623, 0.5], ["Mg", "3k", 0.5446, 0.1191, 0.5], ["Si", "1e", "2/3", "1/3", 0], ["Si", "3j", 0.0764, 0.6312, 0], ["Si", "3k", 0.262, 0.0425, 0.5]]}}, "values": {"formation_energy_eV_per_atom": -0.287, "energy_above_hull_meV_per_atom": 4, "cohesive_energy_eV_per_atom": 3.01, "band_gap_eV": 0.07, "gap_is_direct": false, "least_direct_gap_eV": 0.12, "density_g_per_cm3": 2.76, "volume_Å3_per_atom": 21.88, "magnetic_order": "none", "dimensions_of_bonding": 3, "is_polar": false, "nearest_neighbours_Å": {"Mg–Si": 2.63, "Ba–Si": 3.44}, "neighbours": {"Ba1": "6 Si at 3.46 Å and 12 Mg (6 at 3.67, 3 at 3.74 and 3 at 3.87 Å)", "Ba2": "6 Si at 3.44 Å and 9 Mg (6 at 3.61 and 3 at 3.75 Å)", "Mg1 and Mg3": "4 Si at 2.71 to 2.86 Å, 5 Mg at 3.00 to 3.36 Å and 3 Ba at 3.61 to 3.87 Å", "Mg2": "4 Si (1 at 2.63, 1 at 2.68 and 2 at 2.78 Å), 7 Mg at 3.00 to 3.26 Å and 1 Ba at 3.74 Å", "Mg4": "5 Si (1 at 2.78, 2 at 3.00 and 2 at 3.12 Å) and 9 Mg at 3.21 to 3.56 Å", "Si1": "9 Mg (3 at 2.63 and 6 at 3.00 Å) [tricapped trigonal prism]", "Si2": "7 Mg (5 at 2.68 to 2.77 and 2 at 3.12 Å) and 2 Ba at 3.44 Å", "Si3": "7 Mg (2 at 2.77, 4 at 2.78 and 1 at 2.86 Å) and 2 Ba at 3.46 Å"}, "lowest_mixture_of_other_formulas": [{"formula": "Ba5Mg19Si12", "space_group": "P-62m", "share_of_atoms": 0.686, "formation_energy_eV_per_atom": -0.332, "structure_is_by_analogy": true}, {"formula": "Mg2Si", "space_group": "Fm-3m", "share_of_atoms": 0.314, "formation_energy_eV_per_atom": -0.204, "structure_is_from": "the Materials Project"}], "energy_above_that_mixture_meV_per_atom": 4}, "notes_on_the_results": {"notes": ["With a gap as narrow as this crystal's, r²SCAN can put the wrong valley lowest, as it does in Ge.", "Learned potentials relaxed some other structures of this formula and put them higher, and DFT didn't calculate them, so one may still be lower. The nearest is in space group P-3, and is estimated to lie about 15 meV per atom higher.", "The relaxed crystal is itself among the listed phases, one built by analogy with a form of Ba₂Mg₁₂Pt₇.", "No moments survive from a start with parallel spins.", "The band gap is indirect, from Γ to H. The least direct gap lies at Γ.", "In r²SCAN, a gap as narrow as this crystal's is often half the real one, or less."]}, "run_times": {"relaxation_and_ground_state": ["The learned potential PET-MAD, first guess at the structure, which DFT may not use (21 atoms): 9 s on 4 vCPUs (AMD EPYC).", "r²SCAN single point, 3 runs (21 atoms, 54 k-points): from 18 s (light settings) to 55 s (spin-polarised) on 4 vCPUs (AMD EPYC), summing to 1.8 min.", "r²SCAN single point (21 atoms, 144 k-points): 9 s on 16 vCPUs (AMD EPYC).", "r²SCAN relaxation (21 atoms, 144 k-points, 5 steps): 17 s on 16 vCPUs (AMD EPYC).", "r²SCAN single point with band energies, 2 runs (21 atoms, 63 k-points): 10 s (bands at 18 k-points) and 16 s (bands at 63 k-points) on 16 vCPUs (AMD EPYC).", "Together these used 22 vCPU-minutes."]}}